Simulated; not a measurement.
{"material": "amorphous SiO₂/largely crystalline HfO₂ with an oxide layer of Pm, at 3.6×10¹⁴ cations/cm²", "family": "thinner and thicker dipole layers between amorphous silica and largely crystalline hafnia", "design": {"dopant": "Pm", "codopant": null, "share": 50, "cations": 4}, "added_cations_1e14_per_cm2": {"Pm": 3.63}, "method": "Learned potentials made this structure. NEP89 quenched the two films, and PET-MAD relaxed them, and then, with every mass set to 25 u, melted the middle of the stack at 5000 K, held it at 3200 K for 4.5 ps, cooled it to 1400 K in 9 ps and then to 100 K, and relaxed it. r²SCAN in our DFT code at 500 eV (PAW, Γ point, dipole correction) then relaxed it for up to 12 steps, towards 0.12 eV/Å. Atoms tagged 0 stayed where the potentials put them, and those tagged 2 moved as one body. The undoped stacks' and crystalline oxides' values were calculated beforehand in our DFT code, with the same PAW files. A threshold shift is the vacuum step of a blank, which is the same stack with a layer of HfO₂, less this stack's. The learned potential is poor for open 4f shells, so it melted La in place of Pm, and only the DFT relaxation tells the two apart. There Pm is trivalent, with its 4f electrons held in the core, so their levels are left out of the gap. The blank's layer has as many cations as this one. What HSE06 adds to the blank is taken from a blank with eight. No cell was tested for whether bonds still join the silica to the hafnia.", "check_against_measurements": "At this dose the method failed its check. With La, Al and Y, mean shifts from the blank were 0.165 V off, where predicting no shift gives 0.166, though the three came out in the measured order. From the stack with no layer, which wasn't the check's zero, they were 0.05 V off. The measured values were interpolated or scaled from other doses, and the other elements and quantities are unchecked at this one. No measured shift was compared for Pm.", "limits": "There is no silicon channel, gate metal or fixed charge, and the layer was put at the interface by hand. The potentials have no explicit long-range electrostatics. PET-MAD's energies favour large dipoles more than r²SCAN's do, so it probably exaggerates differences between layers. The slab's free faces can set its gap. The melt's height is fixed by an assumed volume for each oxide, which the added thickness mostly repeats.", "note": "This is one small glass. Its step scatters from glass to glass by 0.6 to 1.2 V, depending on the layer, so only the mean of many is a prediction. A state's shares are as our DFT code divides it among the atoms, and another division would give other shares.", "caution": "Some of these results are doubtful; see the notes after them.", "zero_of_the_shifts": "The blank only adds HfO₂ to HfO₂, which should shift nothing, yet its vacuum step lies 0.21 ± 0.05 V from that of the stack with no layer, for an unknown cause. So the zero of these shifts is unsure by about that much, and those from the blank were mostly more negative than the measured ones.", "threshold_shift_of_all_cells_V": {"mean": -0.421, "standard_error": 0.082, "cells": 128, "mean_from_the_stack_with_no_layer": -0.207}, "r2SCAN": {"vacuum_step_hafnia_less_silica_eV": -2.895, "slab_gap_eV": 3.741, "highest_filled_state_shares": {"Si": 0.03, "O": 0.96, "Hf": 0.0, "Pm": 0.0}, "lowest_empty_state_shares": {"Si": 0.0, "O": 0.4, "Hf": 0.6, "Pm": 0.0}, "threshold_shift_V": 0.487, "largest_force_left_eV_per_angstrom": 0.053, "dopants": {"Pm": {"effective_coordination_number": 4.58, "oxygen_bond_angstrom": 2.33, "share_of_its_oxygens_on_Si": 0.73, "share_of_its_oxygens_on_Hf": 0.47}}, "Si_O_Si_bridges": 40, "oxygens_on_one_Si": 16, "O_O_bonds": 0}, "structure_from_the_learned_potentials": {"cell_angstrom": [10.5, 10.5, 28.0], "elements": "Si O O O O O Si O O O O O Si Si O Si O O O Si O O O Si O Si Si Si O O Si Si O Si Si Si O O O Si Si O Si O O Si O O O O O Si O Si O O O O Si O Si O Si O O O O O O O O O O O O O O O Hf Hf O O O O O Hf Hf Hf Hf O O O O O O O Hf O Hf Hf O Hf O Hf Hf O O O O O Hf O O O O O O Hf O O O Hf O O Hf Hf O Hf O O Hf O Hf Hf O Hf O O O O O O Hf Hf O Pm Pm O O O O Pm O Pm", "tags": "1101111100111111100001001000011101100010000010000010101010100010111001111112221212212121112122112122222122211121121221121211111222122122111222111111111111", "positions_angstrom": [[10.096, 1.321, 11.966], [9.633, 3.949, 14.06], [5.498, 1.942, 7.921], [7.132, 9.57, 11.95], [9.467, 4.313, 11.329], [5.641, 7.579, 11.754], [2.016, 6.385, 9.565], [2.48, 0.924, 14.787], [8.62, 5.064, 6.821], [3.021, 6.167, 8.127], [3.034, 0.96, 12.315], [7.319, 4.396, 12.851], [5.939, 8.979, 11.016], [8.796, 3.758, 12.657], [5.419, 3.685, 14.573], [3.507, 10.122, 15.103], [3.911, 3.024, 16.549], [2.45, 4.68, 5.918], [6.457, 4.384, 8.15], [3.416, 8.642, 6.382], [3.221, 0.674, 7.561], [8.456, 5.794, 9.286], [1.993, 8.897, 7.178], [6.089, 3.212, 7.098], [9.264, 3.795, 16.814], [8.752, 9.887, 7.443], [2.376, 6.126, 6.612], [6.188, 8.374, 7.933], [5.011, 3.895, 6.095], [3.855, 1.677, 10.027], [3.886, 3.824, 15.099], [4.352, 0.95, 11.381], [9.232, 0.253, 6.143], [9.632, 5.692, 10.437], [9.543, 2.998, 15.381], [0.744, 7.982, 7.704], [3.233, 3.182, 7.913], [9.786, 8.64, 7.615], [1.19, 7.768, 9.244], [7.53, 5.58, 7.937], [8.826, 3.444, 6.722], [0.48, 1.343, 7.761], [0.002, 1.269, 6.201], [3.533, 9.895, 5.351], [2.894, 6.458, 10.91], [3.462, 3.5, 6.314], [7.404, 2.807, 6.251], [4.726, 8.61, 7.315], [8.807, 0.345, 8.762], [3.287, 2.171, 5.407], [5.603, 6.174, 13.764], [3.953, 1.818, 8.462], [0.819, 2.056, 12.804], [2.821, 0.724, 5.954], [2.968, 3.226, 13.881], [9.991, 2.781, 5.794], [5.589, 1.616, 12.105], [9.069, 2.975, 8.264], [6.444, 4.871, 14.16], [6.768, 6.92, 7.515], [9.789, 1.638, 8.821], [0.836, 6.633, 6.774], [2.294, 1.85, 13.405], [7.237, 9.408, 7.269], [4.586, 9.873, 11.042], [10.306, 1.608, 10.376], [0.655, 5.448, 9.806], [3.229, 7.18, 5.701], [1.272, 0.677, 5.44], [9.328, 6.861, 11.522], [8.711, 2.135, 12.424], [6.305, 8.655, 9.497], [0.856, 1.85, 18.701], [8.867, 5.304, 18.941], [9.033, 0.057, 17.026], [9.948, 5.352, 22.599], [1.891, 5.358, 22.639], [7.459, 3.61, 20.831], [2.183, 1.828, 17.153], [0.743, 0.102, 22.219], [8.831, 8.869, 18.946], [9.985, 3.602, 20.642], [1.892, 8.851, 22.639], [6.096, 1.793, 18.828], [4.693, 5.364, 22.58], [10.277, 0.058, 18.601], [3.323, 8.856, 21.104], [10.394, 3.702, 18.575], [2.366, 5.559, 17.258], [3.606, 8.996, 18.977], [4.694, 1.863, 22.582], [1.128, 7.14, 16.938], [9.985, 7.104, 20.643], [4.734, 7.108, 20.622], [4.802, 9.951, 14.224], [1.478, 3.717, 17.144], [8.576, 5.36, 21.127], [6.105, 5.37, 18.718], [8.576, 1.86, 21.126], [0.743, 7.104, 22.221], [7.461, 7.112, 20.831], [5.984, 0.112, 22.214], [4.693, 8.861, 22.578], [2.334, 8.749, 17.369], [0.745, 3.603, 22.221], [2.205, 0.104, 20.821], [4.733, 3.607, 20.626], [6.459, 0.178, 16.861], [6.627, 3.561, 17.149], [3.6, 5.149, 18.832], [5.986, 3.611, 22.214], [3.251, 5.27, 15.378], [6.161, 8.931, 18.669], [7.133, 5.361, 22.643], [1.192, 10.476, 17.027], [2.208, 3.607, 20.824], [9.948, 8.86, 22.598], [7.657, 8.839, 17.092], [3.533, 1.815, 18.798], [1.895, 1.853, 22.638], [8.122, 9.064, 14.973], [5.986, 7.111, 22.211], [6.442, 7.156, 16.946], [0.889, 8.808, 18.846], [5.125, 7.163, 18.53], [7.603, 5.457, 17.239], [3.68, 7.2, 17.183], [3.324, 1.856, 21.107], [7.136, 1.863, 22.649], [7.457, 0.113, 20.832], [5.049, 3.551, 18.482], [7.133, 8.863, 22.644], [3.324, 5.359, 21.106], [5.015, 0.098, 18.467], [2.205, 7.107, 20.819], [8.575, 8.862, 21.125], [8.93, 7.141, 17.018], [8.856, 1.9, 18.94], [3.738, 10.446, 16.742], [4.732, 0.11, 20.625], [9.953, 1.853, 22.595], [9.984, 0.1, 20.639], [10.214, 7.123, 18.546], [7.598, 1.782, 17.348], [7.55, 5.328, 15.217], [3.767, 7.114, 12.876], [10.311, 10.196, 14.989], [0.898, 5.452, 18.82], [0.294, 2.005, 15.588], [2.484, 8.859, 15.13], [8.216, 2.013, 15.287], [6.82, 0.66, 13.698], [9.927, 10.399, 12.688], [7.795, 7.515, 13.029]]}, "structure_after_r2SCAN": {"cell_angstrom": [10.5, 10.5, 28.0], "elements": "Si O O O O O Si O O O O O Si Si O Si O O O Si O O O Si O Si Si Si O O Si Si O Si Si Si O O O Si Si O Si O O Si O O O O O Si O Si O O O O Si O Si O Si O O O O O O O O O O O O O O O Hf Hf O O O O O Hf Hf Hf Hf O O O O O O O Hf O Hf Hf O Hf O Hf Hf O O O O O Hf O O O O O O Hf O O O Hf O O Hf Hf O Hf O O Hf O Hf Hf O Hf O O O O O O Hf Hf O Pm Pm O O O O Pm O Pm", "tags": "1101111100111111100001001000011101100010000010000010101010100010111001111112221212212121112122112122222122211121121221121211111222122122111222111111111111", "positions_angstrom": [[9.949, 1.126, 11.835], [9.365, 3.64, 13.828], [5.498, 1.942, 7.921], [6.976, 9.382, 11.959], [9.35, 4.1, 11.134], [5.47, 7.449, 11.617], [1.969, 6.337, 9.54], [2.287, 0.674, 14.529], [8.62, 5.064, 6.821], [3.021, 6.167, 8.127], [2.701, 0.643, 12.022], [7.108, 4.153, 12.526], [5.818, 8.859, 10.942], [8.584, 3.491, 12.382], [5.228, 3.456, 14.318], [3.156, 9.761, 14.769], [3.63, 2.742, 16.213], [2.45, 4.68, 5.918], [6.457, 4.384, 8.15], [3.416, 8.642, 6.382], [3.221, 0.674, 7.561], [8.428, 5.81, 9.287], [1.993, 8.897, 7.178], [6.089, 3.212, 7.098], [8.941, 3.374, 16.516], [8.752, 9.887, 7.443], [2.376, 6.126, 6.612], [6.188, 8.374, 7.933], [5.011, 3.895, 6.095], [3.89, 1.708, 10.034], [3.684, 3.56, 14.765], [4.162, 0.778, 11.316], [9.232, 0.253, 6.143], [9.589, 5.57, 10.418], [9.254, 2.614, 15.067], [0.744, 7.982, 7.704], [3.233, 3.182, 7.913], [9.786, 8.64, 7.615], [1.161, 7.732, 9.244], [7.53, 5.58, 7.937], [8.826, 3.444, 6.722], [0.48, 1.343, 7.761], [0.002, 1.269, 6.201], [3.533, 9.895, 5.351], [2.796, 6.393, 10.91], [3.462, 3.5, 6.314], [7.404, 2.807, 6.251], [4.726, 8.61, 7.315], [8.807, 0.345, 8.762], [3.287, 2.171, 5.407], [5.457, 5.947, 13.533], [3.953, 1.818, 8.462], [0.589, 1.931, 12.708], [2.821, 0.724, 5.954], [2.824, 2.933, 13.553], [9.991, 2.781, 5.794], [5.232, 1.341, 12.333], [9.069, 2.975, 8.264], [6.252, 4.604, 13.844], [6.768, 6.92, 7.515], [9.789, 1.638, 8.821], [0.836, 6.633, 6.774], [2.073, 1.59, 13.136], [7.237, 9.408, 7.269], [4.5, 9.776, 10.82], [10.354, 1.526, 10.328], [0.609, 5.39, 9.782], [3.229, 7.18, 5.701], [1.272, 0.677, 5.44], [9.268, 6.623, 11.616], [8.498, 1.866, 12.16], [6.376, 8.591, 9.49], [0.566, 1.541, 18.332], [8.577, 4.969, 18.589], [8.739, -0.28, 16.687], [9.643, 5.011, 22.232], [1.586, 5.017, 22.271], [7.154, 3.269, 20.463], [1.861, 1.532, 16.751], [0.438, -0.238, 21.851], [8.535, 8.532, 18.596], [9.68, 3.261, 20.274], [1.587, 8.511, 22.271], [5.804, 1.445, 18.465], [4.388, 5.023, 22.212], [9.989, -0.252, 18.243], [3.018, 8.516, 20.736], [10.114, 3.378, 18.22], [2.074, 5.238, 16.877], [3.315, 8.65, 18.629], [4.389, 1.522, 22.214], [0.824, 6.812, 16.59], [9.68, 6.763, 20.275], [4.429, 6.768, 20.254], [4.42, 9.383, 13.893], [1.155, 3.412, 16.735], [8.271, 5.019, 20.759], [5.789, 5.052, 18.368], [8.27, 1.519, 20.758], [0.438, 6.764, 21.853], [7.156, 6.771, 20.463], [5.679, -0.229, 21.846], [4.388, 8.52, 22.21], [2.015, 8.417, 17.048], [0.44, 3.263, 21.853], [1.9, -0.237, 20.453], [4.428, 3.266, 20.258], [6.155, -0.121, 16.427], [6.334, 3.236, 16.824], [3.293, 4.822, 18.457], [5.68, 3.27, 21.846], [3.025, 4.998, 15.035], [5.868, 8.625, 18.293], [6.828, 5.021, 22.276], [0.914, 10.146, 16.703], [1.902, 3.266, 20.456], [9.643, 8.519, 22.23], [7.381, 8.504, 16.76], [3.236, 1.471, 18.419], [1.59, 1.512, 22.27], [7.891, 8.727, 14.67], [5.68, 6.771, 21.843], [6.145, 6.831, 16.597], [0.588, 8.476, 18.517], [4.818, 6.846, 18.155], [7.303, 5.13, 16.908], [3.378, 6.89, 16.806], [3.019, 1.516, 20.739], [6.83, 1.522, 22.281], [7.152, -0.228, 20.464], [4.746, 3.217, 18.119], [6.828, 8.522, 22.276], [3.018, 5.018, 20.738], [4.71, -0.228, 18.087], [1.9, 6.766, 20.451], [8.27, 8.522, 20.757], [8.636, 6.811, 16.678], [8.565, 1.54, 18.607], [3.462, 10.022, 16.385], [4.427, -0.231, 20.257], [9.648, 1.513, 22.227], [9.678, -0.241, 20.272], [9.924, 6.786, 18.19], [7.315, 1.466, 17.016], [7.364, 5.025, 14.914], [3.645, 7.031, 12.812], [10.077, 9.804, 14.702], [0.615, 5.121, 18.462], [-0.025, 1.588, 15.319], [2.02, 8.595, 14.77], [7.905, 1.665, 14.956], [6.505, 0.224, 13.704], [9.876, 10.186, 12.528], [7.52, 7.23, 12.834]]}, "notes_on_the_results": {"known_limit": "Where our DFT code holds a lanthanide's 4f shell in the core, it uses pslibrary's PAW files with an added f projector. That projector was set by agreement with VASP, so a repeat in VASP isn't wholly independent. "}, "run_times": ["melt and quench of 2 cells with the learned potential PET-MAD, 64 runs (154 atoms): 2,827 to 5,290 s each on 4 vCPUs (AMD EPYC).", "r²SCAN relaxation in our DFT code, 128 runs (154 atoms): 116 to 854 s each on 16 vCPUs (AMD EPYC, Intel Xeon).", "HSE06 single point in our DFT code, 4 runs (154 atoms): 492 to 603 s each on 16 vCPUs (AMD EPYC)."]}